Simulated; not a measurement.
{"formula": "K3Pd3P2", "space_group": "R-3m", "property": "optical response and colour of a metal", "method": {"name": "r²SCAN", "program": "dft", "known_error": "In our tests on 21 metals, its reflectance near 633 nm missed the measured one by 4 percentage points in the median, but by 19 to 28 in copper, TiN and AuAl₂, and in an earlier test by 38 in VN."}, "notes": ["The spectrum is that of independent particles, without local fields or spin–orbit coupling. The free electrons' damping isn't calculated, but taken as 0.1 eV. The transitions between bands are smeared by 0.1 eV, and their lifetimes, which would smooth peaks and dips, are left out.", "A reflectance is a flat surface's at normal incidence, and the colour is that of its mirror reflection in daylight. They and ε are means over polarisations. The film is free-standing and has that mean ε, and the sunlight is AM1.5G. The sphere is far smaller than the wavelength, and a value for a range is a mean over photon energy. The dip is the lowest clear local minimum from 390 to 750 nm, and its place is only rough.", "The lowest plasmon is taken as the first energy at which ε₁ rises through zero with an ε₂ under 2, or under 5 if that zero is sharp."], "structure": {"cell": {"a": 5.705, "c": 20.215}, "sites": [["K", "3a", 0, 0, 0], ["K", "6c", 0, 0, 0.4119], ["Pd", "9d", 0.5, 0, 0.5], ["P", "6c", 0, 0, 0.2488]], "relaxed_in": "r²SCAN", "starting_structure": "a calculated one, made by putting other elements into a structure from the Materials Project or the Crystallography Open Database and relaxing it with the learned potential PET-OMat"}, "values": {"unscreened_plasma_energy_of_free_electrons_eV": 2.0, "least_unscreened_plasma_energy_over_polarisations_eV": 1.9, "polarisation_of_plasmon_and_onset": "none, as they are those of the mean ε", "lowest_plasmon_eV": null, "interband_onset_eV": null, "reflectance_percent": {"450 nm": 15, "550 nm": 32, "633 nm": 33, "650 nm": 35}, "permittivity_at_633_nm": {"ε1": 1.8, "ε2": 3.7}, "dip_in_reflectance": {"wavelength_nm": 470, "reflectance_percent": 14}, "interband_ε2": {"0.5 eV": 26, "0.75 eV": 20, "1 eV": 12, "1.25 eV": 9.8, "1.5 eV": 8.8, "2 eV": 3.9, "3 eV": 2.9, "5 eV": 4.2}, "colour_CIELAB": {"L*": 62, "a*": 0, "b*": 26, "C*": 26}, "sunlight_absorbed_by_an_opaque_piece_percent": 63, "daylight_through_a_10_nm_film_percent": 70, "width_of_hyperbolic_range_eV": 0.0, "absorption_of_a_small_sphere_in_water_um2_per_um3": {"400 to 700 nm": 21, "700 to 1350 nm": 11}, "mean_interband_ε2_from_800_to_2500_nm": 15}, "ground_state": {"method": "r²SCAN", "program": "dft", "energy_above_hull_meV_per_atom": 0, "magnetic_order": "none"}, "notes_on_the_results": {"notes": ["The free electrons' plasma energy is 2.00 eV (2.1 across c and 1.9 along c). The mean ε₁ first rises through zero at 0.47 eV, but with an ε₂ of 29 that is too damped to count as a plasmon. The mean ε has no plasmon up to 23 eV. By axis, the lowest plasmons are: none under 8 eV (a zero at 0.39 eV is too damped) across c and 6.37 eV (a zero at 0.80 eV is too damped) along c.", "Up to 8 eV, the mean ε₂ of the transitions between bands has local peaks of 8.2 at 4.2 eV and 3.4 at 7.3 eV. It is already over 1 at 0.3 eV, the lowest energy that is looked at, so no onset is given.", "At 633 nm, by axis, ε is −1.4 + 4.8i across c and 8.0 + 1.5i along c. Depending on the polarisation, it reflects 38% across c and 23% along c, a contrast of 15 points.", "Between 0.5 and 5 eV, a small sphere of it in water absorbs with its most prominent peak at 2.22 eV, where its cross-section for each volume is 35 μm² per μm³ and ε is −1.4 + 3.4i for the polarisation that absorbs most. By 5 eV that cross-section has risen further, to 91. The sphere's plasmon needs ε₁ near −3.5 and a small ε₂.", "From 0.81 eV to 2.41 eV, ε₁ is negative for one polarisation and positive for another, and that is the widest of several such stretches. But to count as hyperbolic it has to be larger in size than ε₂ in both, and no such range is 0.05 eV wide. Within that stretch it comes nearest at 1.76 eV, where ε is −4.5 + 6.2i across c and 5.9 + 0.92i along c."]}, "run_times": {"this_property": ["r²SCAN single point with independent-particle optics (8 atoms, 320 k-points, 115 bands, k·p interpolation between the k-points): 71 s on 4 vCPUs (Intel Xeon)."]}}